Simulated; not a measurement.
{"formula": "Ti2GaN", "space_group": "P6_3/mmc", "property": "cell", "units": {"volume": "Å³ per atom", "a": "Å", "c": "Å"}, "notes": ["A calculated cell leaves out zero-point and thermal expansion, unless its method names them.", "The starting structure is a calculated one from the Materials Project, with 8 atoms in the primitive cell.", "A method without structure_from relaxed the crystal itself. Its time sums all of its runs on this crystal, with any search of magnetic orders. A method with structure_from starts from that ground state, whose runs its time leaves out, and so does one with relaxed_again_from, which then relaxes the crystal by its own method. Runs on elements and free atoms, which many crystals share, are mostly left out too. Machines differ, so like runs' times can differ severalfold. K-points are counted before symmetry."], "calculated": {"the local density approximation": [{"method": "LDA", "program": "our DFT code", "values": {"volume": 12.32, "a": 2.954, "c": 13.042}, "vCPU_hours": 0.049, "longest_run": "Our DFT code, LDA relaxation (8 atoms, 507 k-points, 6 steps): 8 s on 4 vCPUs (AMD EPYC)"}], "GGAs": [{"method": "AM05", "program": "VASP 6.6.1", "values": {"volume": 12.63, "a": 2.973, "c": 13.199}}, {"method": "BLYP", "program": "our DFT code", "values": {"volume": 13.6, "a": 3.06, "c": 13.412}, "vCPU_hours": 0.062, "longest_run": "Our DFT code, BLYP relaxation (8 atoms, 432 k-points, 6 steps): 9 s on 4 vCPUs (AMD EPYC)"}, {"method": "PBE", "program": "our DFT code", "values": {"volume": 13.1, "a": 3.012, "c": 13.343}, "vCPU_hours": 0.061, "longest_run": "Our DFT code, PBE relaxation (8 atoms, 432 k-points, 5 steps): 10 s on 4 vCPUs (AMD EPYC)"}, {"method": "PBEsol", "program": "our DFT code", "values": {"volume": 12.66, "a": 2.979, "c": 13.183}, "vCPU_hours": 0.05, "longest_run": "Our DFT code, PBEsol relaxation (8 atoms, 432 k-points, 5 steps): 10 s on 4 vCPUs (AMD EPYC)"}, {"method": "revPBE", "program": "our DFT code", "values": {"volume": 13.32, "a": 3.027, "c": 13.424}, "vCPU_hours": 0.06, "longest_run": "Our DFT code, revPBE relaxation (8 atoms, 432 k-points, 7 steps): 11 s on 4 vCPUs (AMD EPYC)"}, {"method": "RPBE", "program": "our DFT code", "values": {"volume": 13.4, "a": 3.033, "c": 13.455}, "vCPU_hours": 0.061, "longest_run": "Our DFT code, RPBE relaxation (8 atoms, 432 k-points, 6 steps): 11 s on 4 vCPUs (AMD EPYC)"}, {"method": "PBEsol, at 300 K with vibrations, on the crystal relaxed again in that", "program": "Our DFT code; the learned potential PET-OMAD; the learned potential PET-MAD; the learned potential PET-OMat", "relaxed_again_from": "r²SCAN", "calculation": "quasi-harmonic phonons", "notes": ["Learned potentials only chose its wavevectors and screened its stability."], "values": {"volume": 12.79}, "details": {"volume": "and 12.66 without them"}, "vCPU_hours": 2.3, "longest_run": "Our DFT code, PBEsol single point (16 atoms, 154 k-points): 43 s on 4 vCPUs (AMD EPYC)"}], "GGAs with dispersion forces": [{"method": "BEEF-vdW", "program": "VASP 6.6.1", "values": {"volume": 13.15, "a": 3.015, "c": 13.362}}, {"method": "optB86b-vdW", "program": "VASP 6.6.1", "values": {"volume": 12.86, "a": 2.996, "c": 13.238}}, {"method": "optB88-vdW", "program": "VASP 6.6.1", "values": {"volume": 13.04, "a": 3.014, "c": 13.259}}, {"method": "PBE+D3", "program": "our DFT code", "values": {"volume": 12.63, "a": 2.975, "c": 13.181}, "vCPU_hours": 0.051, "longest_run": "Our DFT code, PBE+D3 relaxation (8 atoms, 432 k-points, 6 steps): 9 s on 4 vCPUs (AMD EPYC)"}, {"method": "rev-vdW-DF2", "program": "VASP 6.6.1", "values": {"volume": 12.9, "a": 2.999, "c": 13.242}}, {"method": "revPBE+D3", "program": "our DFT code", "values": {"volume": 12.41, "a": 2.956, "c": 13.117}, "vCPU_hours": 0.062, "longest_run": "Our DFT code, revPBE+D3 relaxation (8 atoms, 432 k-points, 6 steps): 10 s on 4 vCPUs (AMD EPYC)"}, {"method": "rVV10", "program": "VASP 6.6.1", "values": {"volume": 13.28, "a": 3.028, "c": 13.376}}, {"method": "vdW-DF-cx", "program": "VASP 6.6.1", "values": {"volume": 12.73, "a": 2.984, "c": 13.205}}, {"method": "vdW-DF2", "program": "VASP 6.6.1", "values": {"volume": 13.89, "a": 3.083, "c": 13.5}}, {"method": "vdW-DF3-opt2", "program": "VASP 6.6.1", "values": {"volume": 12.85, "a": 2.996, "c": 13.225}}], "meta-GGAs": [{"method": "LAK", "program": "VASP 6.6.1", "values": {"volume": 13.26, "a": 3.021, "c": 13.418}}, {"method": "MS2", "program": "VASP 6.6.1", "values": {"volume": 12.8, "a": 2.987, "c": 13.247}}, {"method": "OFR2", "program": "VASP 6.6.1", "values": {"volume": 12.73, "a": 2.986, "c": 13.192}}, {"method": "revTPSS", "program": "VASP 6.6.1", "values": {"volume": 12.79, "a": 2.985, "c": 13.256}}, {"method": "r²SCAN", "program": "our DFT code", "values": {"volume": 12.89, "a": 2.998, "c": 13.253}, "vCPU_hours": 0.092, "longest_run": "Our DFT code, r²SCAN single point (8 atoms, 1,156 k-points): 12 s on 4 vCPUs (AMD EPYC)"}, {"method": "r²SCAN", "program": "VASP 6.6.1", "values": {"volume": 12.89, "a": 2.997, "c": 13.261}}, {"method": "r²SCAN+D3", "program": "our DFT code", "values": {"volume": 12.69, "a": 2.982, "c": 13.182}, "vCPU_hours": 0.079, "longest_run": "Our DFT code, r²SCAN+D3 relaxation (8 atoms, 432 k-points, 5 steps): 9 s on 4 vCPUs (AMD EPYC)"}, {"method": "r²SCAN+D4", "program": "our DFT code", "values": {"volume": 12.79, "a": 2.99, "c": 13.211}, "vCPU_hours": 0.086, "longest_run": "Our DFT code, r²SCAN+D4 relaxation (8 atoms, 432 k-points, 5 steps): 10 s on 4 vCPUs (AMD EPYC)"}, {"method": "r²SCAN+rVV10", "program": "our DFT code", "values": {"volume": 12.8, "a": 2.99, "c": 13.222}, "vCPU_hours": 0.082, "longest_run": "Our DFT code, r²SCAN+rVV10 relaxation (8 atoms, 432 k-points, 6 steps): 11 s on 4 vCPUs (AMD EPYC)"}, {"method": "SCAN", "program": "VASP 6.6.1", "values": {"volume": 12.78, "a": 2.988, "c": 13.222}}, {"method": "r²SCAN, at 300 K with vibrations", "program": "Our DFT code; the learned potential PET-OMAD; the learned potential PET-MAD; the learned potential PET-OMat", "structure_from": "r²SCAN", "calculation": "quasi-harmonic phonons", "notes": ["Learned potentials only chose its wavevectors and screened its stability."], "values": {"volume": 13.03}, "details": {"volume": "and 12.89 without them"}, "vCPU_hours": 5.2, "longest_run": "Our DFT code, r²SCAN single point (32 atoms, 72 k-points): 96 s on 16 vCPUs (Intel Xeon)"}], "hybrid functionals": [{"method": "B3LYP", "program": "our DFT code", "values": {"volume": 13.14, "a": 3.018, "c": 13.327}, "vCPU_hours": 1.6, "longest_run": "Our DFT code, B3LYP single point (8 atoms, 162 k-points, spin-polarised): 2.1 min on 16 vCPUs (Intel Xeon)"}, {"method": "HSE06", "program": "our DFT code", "values": {"volume": 12.76, "a": 2.979, "c": 13.284}, "vCPU_hours": 1.5, "longest_run": "Our DFT code, HSE06 relaxation (8 atoms, 162 k-points, 4 steps): 1.8 min on 16 vCPUs (Intel Xeon)"}, {"method": "HSE06+D3", "program": "our DFT code", "values": {"volume": 12.21, "a": 2.935, "c": 13.089}, "vCPU_hours": 1.4, "longest_run": "Our DFT code, HSE06+D3 relaxation (8 atoms, 162 k-points, 5 steps): 2.4 min on 16 vCPUs (Intel Xeon)"}, {"method": "HSEsol", "program": "our DFT code", "values": {"volume": 12.47, "a": 2.957, "c": 13.178}, "vCPU_hours": 0.93, "longest_run": "Our DFT code, HSEsol relaxation (8 atoms, 162 k-points, 5 steps): 56 s on 16 vCPUs (AMD EPYC)"}, {"method": "PBE0", "program": "our DFT code", "values": {"volume": 12.73, "a": 2.978, "c": 13.266}, "vCPU_hours": 1.6, "longest_run": "Our DFT code, PBE0 single point (8 atoms, 162 k-points, spin-polarised): 1.8 min on 16 vCPUs (Intel Xeon)"}, {"method": "r²SCAN0", "program": "our DFT code", "values": {"volume": 12.65, "a": 2.971, "c": 13.232}, "vCPU_hours": 1.6, "longest_run": "Our DFT code, r²SCAN0 single point (8 atoms, 162 k-points, spin-polarised): 1.7 min on 16 vCPUs (Intel Xeon)"}, {"method": "r²SCANh", "program": "our DFT code", "values": {"volume": 12.79, "a": 2.985, "c": 13.261}, "vCPU_hours": 1.7, "longest_run": "Our DFT code, r²SCANh relaxation (8 atoms, 162 k-points, 5 steps): 2.5 min on 16 vCPUs (Intel Xeon)"}]}, "without_a_value": [{"methods": ["AFQMC on the volume, on r²SCAN in our DFT code"], "why": "Our set-up doesn't run it: As it's set up here, AFQMC walks closed shells at one k-point, so it takes only an insulator without moments, and this crystal isn't one."}]}